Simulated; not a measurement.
{"title": "A matched pair for the selective deposition of Ru: Ru(tmm)(CO)₃, with OctSH as the inhibitor, on Ru(0001) and on SiO₂", "precursor": "Ru(tmm)(CO)₃ [tricarbonyl(trimethylenemethane)ruthenium]", "inhibitor": "OctSH [1-octanethiol]", "co-reactant": "H₂ [hydrogen]", "series": ["Selective deposition: Ru(tmm)(CO)₃ [tricarbonyl(trimethylenemethane)ruthenium], after each inhibitor, on two surfaces. The first is bare Ru(0001), and the second is amorphous SiO₂ with 4.1 OH per nm²"], "method": "Plane-wave PAW DFT, on periodic slabs. Learned potentials quenched any glass and proposed the poses and paths, and r²SCAN+rVV10 refined the lowest, so it gives the structures, bond lengths and charges. The other functionals' energies are single points on those structures, with hybrids only where the slab has a gap. A lower pose or path may exist, and only a few sorts of first reaction were searched. On a layer those were up to three sorts at what is left of the surface, and one attack on the inhibitor.", "known_errors": "Such calculations failed our test of whether they predict a measured selectivity. A kinetic rule, which we fixed beforehand, turned their energies into a call of growth on one surface, on the other, or with no selectivity. It was right for 22 of 50 published cases (44%), where always saying “no selectivity” is right for 25. Of the 25 selective cases it got 6 and had 3 backwards, and it called 9 of the other 25 selective. Where all the functionals agreed it was right for 19 of 38. On 24 further cases it got 11, as does that same guess. This tests the slabs, the energies and that rule together, and says nothing of any one energy's accuracy. The simpler comparisons of rates that are given here weren't tested themselves, and neither they nor the methods' agreement should be read as a forecast of whether or where a film grows. Each surface is one small, ideal patch, which is taken to stay as it is. A rate is that of the most reactive site that was found, however scarce, so a face with few such sites can seem as reactive as one with many. Steps, grain boundaries, dirt, later reactions, the precursor's decomposition in the gas and the growth of nuclei are left out, so a ratio of first steps' rates isn't a film's selectivity. This method's transition states missed our check against measurements: r²SCAN+rVV10 put 18 of 19, mostly of small molecules on silicon and metals, lower against the gas than experiments do, and was off by 0.38 eV on average (76% of their mean size, or 3.7 decades in a rate at 250 °C), and rev-vdW-DF2 by 0.30 eV (59%). A second check judged r²SCAN+rVV10's mean errors by pass marks that we fixed beforehand. Its measurements are mostly of small molecules, and its desorptions mostly of weakly bound ones, near 200 K. The 55 free-energy barriers to desorption from metals were 22% off, mostly too high, which passes, but is no better than guessing one value for all (rev-vdW-DF2 was 30% off, mostly too low, and misses). Without Au and Ag r²SCAN+rVV10's error is 32%, which would miss. The 31 on bare oxides and graphite were 18% off, which passes (rev-vdW-DF2 was 29% off, and misses). The 20 prefactors of desorption were 1.5 decades off, mostly too high, which only just passes, but is no better than guessing one value for all. The 16 free-energy barriers to a first reaction on metals were 26% off, mostly too low, which misses (rev-vdW-DF2 was 26% off, mostly too low, and misses). The 14 free-energy barriers to a layer's decomposition on metals were 51% off, mostly too high, which misses, and is no better than guessing one value for all (rev-vdW-DF2 was 50% off, and misses). The worst was four times too high, in a perfect layer that left its fragments no free site, and 3 more layers gave no value. The 10 chances that a precursor reacts at a collision were 4.2 decades off, too high in 8, which misses, and is no better than guessing one value for all (rev-vdW-DF2 was 4.0 decades off, too high in 8, and misses). About half of those references are our estimates from the dose that saturates a face, whereas the calculation is for its best site. The 12 chances that H₂ or CH₄ reacts at a collision with a metal were 1.6 decades off, too high in 12, which passes (rev-vdW-DF2 was 1.0 decades off, too high in 10, and passes). The 43 full layers' densities were 27% off, which misses. On metals the outcome was right for 42 of 43 molecules that react on heating, and 18 of 27 that leave whole, which misses. Another 5 of its slowest cases hadn't ended. No rate was checked for a precursor of Mo, Ru or Hf, on a native oxide, or for any precursor on a layer. The SiO₂ slab isn't in its lowest form. The values here count from the slab as it was prepared, unless they say otherwise.", "definitions": "Energies are electronic ones, in eV, with no zero-point term. A binding energy, a top and a reaction energy count from the surface and the molecule apart, and are negative where they lie lower. A reaction's top is its highest saddle, or what stands in for one, and its products may lie higher still. Its barrier is that top above the whole molecule's bound state, as it's given. No barrier was searched between that state and the gas or a path's start, so the desorption barrier is taken as the binding's size. A reaction's values are those of the site where its path was followed, and its product may lie lower at another. A table of the fastest reaction's rates takes each method's own fastest at each temperature. But on a layer each reaction's way in from the gas was followed too, and gives the top where it's the harder step. A layer's loss counts from the intact layer, with any co-reactant apart. It's that of one of the better-held molecules, so a weaker one may go sooner, and the last ones later. A method that has no value for it is given r²SCAN+rVV10's in the fates. Those and the uptakes are a freshly dosed layer's, before any co-reactant. A star marks what is bound to the surface, and ·H a molecule or ligand that has taken up a hydrogen.", "rates": {"about": "Rates are by transition-state theory, from each named method's energies on r²SCAN+rVV10's structures, with a value for each temperature. The spread is the range of the methods' logarithms. rev-vdW-DF2 and optB88-vdW are close kin, so their agreement shows little. Gases are ideal, with their translation, rigid rotation, symmetry number and spin. Calculated vibrations are r²SCAN+rVV10's harmonic ones, of the whole molecule and of the surface's light atoms that it engages. A small imaginary one counts as real, and any under 50 cm⁻¹ is raised to that. Estimated vibrations come from a rule of ours, which turns a gas's rigid motions into soft vibrations and is fitted to calculated ones, so their prefactors are only typical ones. On 919 calculated states, most of them outside that fit, it misses the free energy's thermal part by 12% on average (about 13-fold in a rate at 280 °C), and by far more with bulky ligands, so it's shifted to match a like calculated state where there is one. For a bulky precursor that is bonded or reacting on an insulator's layer, that shift instead comes from fits of ours to how tightly its structure is held, made on about 4,000 calculated states. With each face left out in turn, they miss those states' thermal part by 5% on average (about threefold in a rate at 250 °C). They're less sure in the most crowded states, and at a top that is no saddle. On a conductor's layer the same fits are used, and are less sure, since they were made on insulators. They're corrected there by half of their mean miss on the clean face, for that precursor or else for others. Every site is taken to cover 0.2 nm², to match the calculated one, to ignore its neighbours and to trap each molecule that strikes it while it's empty. Desorption follows from that by detailed balance. “At once” marks a constant over kT/h, about 10¹³ s⁻¹, where this theory fails and no spread is given. A reaction's rate is how fast an unreacted site is converted for good, if that were its only reaction. A product can fall back until its by-product leaves, or until a further step uses it up, which is assumed to take a second. Only the time that a site spends unreacted is counted, so a rate can exceed that step's. A reaction with no barrier, whose product lies below the bound molecule, is taken straight from the gas, with no wait as that molecule, so its rate is an upper limit. A layer's group that leaves as a molecule counts as lost only once it's in the gas. An H atom that splits off an arriving molecule on a metal is assumed not to return. The rate includes the wait for a molecule, so it can't exceed the collisions, and methods that all reach that limit may still differ on the barrier. Tunnelling, other conformers and a weakly bound molecule's free gliding are left out, so the spread isn't the whole error. These are single steps on an ideal face, and not rates of growth.", "celsius": [150, 250, 350], "pressures_Pa": {"precursor": 10, "inhibitor": 100, "co-reactant": 100}}, "surfaces": {"Ru(0001)": {"is": "bare Ru(0001)", "work_function_eV": {"r²SCAN+rVV10": 5.15}}, "SiO₂": {"is": "amorphous SiO₂ with 4.1 OH per nm²", "note": "This is one patch of 1.5 nm² of one glass, whose sites differ from each other and from other patches'. It has strained small rings, and hollows about 5 Å deep.", "its_form_here": "These are the values of another form of the surface, 0.02 eV below the prepared one in r²SCAN+rVV10, to which it relaxed once a molecule was taken off.", "slab's_band_edges_from_the_vacuum_eV": {"r²SCAN+rVV10": {"highest_filled": -7.92, "lowest_empty": -1.73}, "HSE06-D3(BJ)": {"highest_filled": -8.86, "lowest_empty": -1.55}}}}, "precursor_on_the_clean_surfaces": {"Ru(0001)": {"cell": "1.01 nm², 64 atoms before the gas, 3×3 k-points and 540 eV", "doubts": ["Some of these results are doubtful; see the notes after them."], "whole_molecule": {"held_by": "10 bonds between its C and the face's Ru, 3 bonds between its Ru and the face's Ru and 1 bond between its O and the face's Ru", "shortest_distances_Å": {"its C to the face's Ru": 2.0, "its Ru to the face's Ru": 2.66, "its O to the face's Ru": 2.19}, "its_most_stretched_bond": "Ru–C, by 61%", "bader_charge_of_the_bound_molecule_e": -1.39, "binding_energy_eV": {"r²SCAN+rVV10": -4.17, "rev-vdW-DF2": -3.54, "optB88-vdW": -3.2, "spread": "0.97 eV (23%)"}, "vibrations": "calculated", "desorption": {"log10_prefactor_per_second_at_250_C": 18.9, "log10_rate_constant_per_second": {"r²SCAN+rVV10": [-32.3, -22.5, -15.8], "rev-vdW-DF2": [-24.7, -16.3, -10.7], "optB88-vdW": [-20.7, -13.1, -8.0], "spread": [11.6, 9.4, 7.8]}}}, "fastest_reaction_by_r²SCAN+rVV10_at_250_C": {"equation": "Ru(tmm)(CO)₃ → C₇H₅O₃Ru* + H*, by C–H scission", "doubts": ["Its top is the highest structure on the lowest way through all that DFT's search calculated, and may be no true saddle.", "Some of these results are doubtful; see the notes after them."], "sort": "scission of one of its C–H bonds", "lengths_at_its_top_Å": {"C–H, parting": 1.57}, "bader_charge_of_the_gas's_atoms_at_its_end_e": -1.74, "reaction_energy_eV": {"r²SCAN+rVV10": -4.55, "rev-vdW-DF2": -3.88, "optB88-vdW": -3.49, "spread": "1.06 eV (23%)"}, "vibrations": "calculated", "log10_prefactor_per_second_at_250_C": 13.1, "notes_on_the_results": {"doubts": ["An approximate top stands in for its transition state, so its rate is rough."]}}, "other_reactions": [{"equation": "Ru(tmm)(CO)₃ → Ru(tmm)(CO)₂* + CO*", "doubts": ["Some of these results are doubtful; see the notes after them."], "r²SCAN+rVV10": {"reaction_energy_eV": -4.26}, "notes_on_the_results": {"doubts": ["At 250 °C its product mostly falls back.", "Its top has no imaginary vibration among the atoms that were moved, so it's very flat, or needs more of the face to move.", "Its reaction energy is that of a lower form of the product, to which no way was calculated."]}}], "notes_on_the_results": {"doubts": ["The bound molecule has a bond far longer than in the gas (Ru–C, by 61%), so it's only loosely called whole. Its binding, and the barriers that count from it, are those of a molecule that has already opened or partly come apart."]}}, "SiO₂": {"cell": "1.45 nm², 101 atoms before the gas, 1×1 k-points and 540 eV", "whole_molecule": {"held_by": "1 hydrogen bond between its O and the face's H", "shortest_distances_Å": {"its O to the face's H": 2.04}, "bader_charge_of_the_bound_molecule_e": 0.04, "binding_energy_eV": {"r²SCAN+rVV10": -0.86, "rev-vdW-DF2": -0.73, "optB88-vdW": -1.06, "HSE06-D3(BJ)": -0.93, "ωB97M-V": -0.89, "spread": "0.33 eV (38%)"}, "vibrations": "calculated", "desorption": {"log10_prefactor_per_second_at_250_C": 17.6, "log10_rate_constant_per_second": {"r²SCAN+rVV10": [8.8, 10.5, 11.6], "rev-vdW-DF2": [10.3, 11.7, 12.7], "optB88-vdW": [6.3, 8.5, 9.9], "HSE06-D3(BJ)": [7.9, 9.8, 11.0], "ωB97M-V": [8.4, 10.2, 11.4], "spread": [4.0, 3.2, 2.8]}}}, "fastest_reaction_by_r²SCAN+rVV10_at_250_C": {"equation": "O–H* + Ru(tmm)(CO)₃ → O–Ru(CO)₃(tmm·H)*", "doubts": ["Some of these results are doubtful; see the notes after them."], "sort": "addition of the face's O–H to its tmm ligand and its Ru", "lengths_at_its_top_Å": {"O–H, parting": 1.51, "H–C, forming": 1.3, "Ru–O, forming": 3.41}, "bader_charge_of_the_gas's_atoms_at_its_end_e": 0.73, "reaction_energy_eV": {"r²SCAN+rVV10": -1.23, "rev-vdW-DF2": -1.05, "optB88-vdW": -1.39, "HSE06-D3(BJ)": -1.19, "ωB97M-V": -1.33, "spread": "0.34 eV (28%)"}, "vibrations": "calculated", "log10_prefactor_per_second_at_250_C": 12.0, "notes_on_the_results": {"doubts": ["By r²SCAN+rVV10 at 250 °C its product mostly falls back, so its rate rests on the assumed further step, and would be higher if that is quicker.", "Its reaction energy is that of a lower form of the product, to which no way was calculated."]}}, "other_reactions": [{"equation": "Ru(tmm)(CO)₃ → Ru(tmm)(CO)₂* + CO", "doubts": ["Some of these results are doubtful; see the notes after them."], "r²SCAN+rVV10": {"reaction_energy_with_the_by_product_in_the_gas_eV": 0.93}, "notes_on_the_results": {"doubts": ["Its saddle is very loose, or another motion's."]}}]}}, "inhibitor_on_the_clean_surfaces": {"Ru(0001)": {"cell": "1.57 nm², 100 atoms before the gas, 3×3 k-points and 510 eV", "doubts": ["Some of these results are doubtful; see the notes after them."], "whole_molecule": {"held_by": "2 bonds between its S and the face's Ru", "shortest_distances_Å": {"its S to the face's Ru": 2.3}, "bader_charge_of_the_bound_molecule_e": -0.07, "binding_energy_eV": {"r²SCAN+rVV10": -2.66, "rev-vdW-DF2": -2.24, "optB88-vdW": -2.25, "spread": "0.42 eV (16%)"}, "vibrations": "calculated", "desorption": {"log10_prefactor_per_second_at_250_C": 20.3, "log10_rate_constant_per_second": {"r²SCAN+rVV10": [-11.7, -5.6, -1.4], "rev-vdW-DF2": [-6.7, -1.5, 1.9], "optB88-vdW": [-6.8, -1.6, 1.9], "spread": [5.0, 4.1, 3.3]}}}, "fastest_reaction_by_r²SCAN+rVV10_at_250_C": {"equation": "OctSH → C₈H₁₇S* + H*, by S–H scission", "doubts": ["Some of these results are doubtful; see the notes after them."], "sort": "scission of its S–H bond", "bader_charge_of_the_gas's_atoms_at_its_end_e": -0.61, "vibrations": "calculated", "notes_on_the_results": {"doubts": ["No barrier was found on the path to its product, so its rate is an upper limit.", "Its reaction energy is that of a lower form of the product, to which no way was calculated."]}}, "other_reactions": [{"equation": "OctSH → C₈H₁₇S* + H*, by C–H scission", "doubts": ["Some of these results are doubtful; see the notes after them."], "notes_on_the_results": {"doubts": ["Its reaction energy is that of a lower form of the product, to which no way was calculated."]}}], "notes_on_the_results": {"doubts": ["The bound molecule comes within 2.2 Å of its periodic image, so its energy includes that contact."]}}, "SiO₂": {"cell": "2.90 nm², 202 atoms before the gas, 1×1 k-points and 540 eV", "whole_molecule": {"held_by": "2 hydrogen bonds between its S and the face's H", "shortest_distances_Å": {"its S to the face's H": 2.22}, "bader_charge_of_the_bound_molecule_e": 0.09, "binding_energy_eV": {"r²SCAN+rVV10": -1.04, "rev-vdW-DF2": -1.0, "optB88-vdW": -1.32, "HSE06-D3(BJ)": -1.18, "ωB97M-V": -1.04, "spread": "0.32 eV (31%)"}, "vibrations": "calculated", "desorption": {"log10_prefactor_per_second_at_250_C": 18.4, "log10_rate_constant_per_second": {"r²SCAN+rVV10": [7.4, 9.5, 10.9], "rev-vdW-DF2": [7.9, 9.9, 11.3], "optB88-vdW": [4.0, 6.8, 8.6], "HSE06-D3(BJ)": [5.6, 8.1, 9.7], "ωB97M-V": [7.3, 9.4, 10.9], "spread": [3.9, 3.1, 2.7]}}}, "fastest_reaction_by_r²SCAN+rVV10_at_250_C": {"equation": "OH* + OctSH → C₈H₁₇S* + H₂O", "sort": "condensation of its S–H with the face's O–H group", "lengths_at_its_top_Å": {"S–H, parting": 1.53, "Si–O, parting": 1.91, "H–O, forming": 1.39, "Si–S, forming": 2.27}, "reaction_energy_with_the_by_product_in_the_gas_eV": {"r²SCAN+rVV10": -0.05, "rev-vdW-DF2": -0.09, "optB88-vdW": -0.36, "HSE06-D3(BJ)": -0.28, "ωB97M-V": -0.13, "spread": "0.31 eV"}, "desorption_barrier_of_the_by_product_eV": {"r²SCAN+rVV10": 0.56, "rev-vdW-DF2": 0.54, "optB88-vdW": 0.57, "HSE06-D3(BJ)": 0.55, "ωB97M-V": 0.5, "spread": "0.07 eV (12%)"}, "vibrations": "calculated", "log10_prefactor_per_second_at_250_C": 11.1}, "other_reactions": [{"equation": "OctSH → C₈H₁₇S* + H*, by S–H scission, opening one of the face's Si–O bonds", "doubts": ["Some of these results are doubtful; see the notes after them."], "notes_on_the_results": {"doubts": ["At 250 °C its product mostly falls back.", "A path with a saddle 0.32 eV lower was passed over, for its poorer product or its other stages.", "Its reaction energy is that of a lower form of the product, to which no way was calculated."]}}]}}, "inhibitor_layers": {"Ru(0001)": {"form": "a layer of C₈H₁₇S from OctSH, held by S–Ru bonds (OctSH → C₈H₁₇S* + ½ H₂)", "molecules_in_the_cell": 9, "molecules_per_nm2": 5.7, "height_Å": 13.1, "bonds_to_the_face": {"S–Ru": {"for_each_molecule": 3.0, "mean_Å": 2.38}}, "share_of_the_face_hidden_from_above": 0.99, "widest_opening_from_above_Å": 0.4, "widest_opening_with_one_missing_Å": 2.5, "energy_of_adding_the_first_eV": {"r²SCAN+rVV10": -3.48, "rev-vdW-DF2": -3.05, "optB88-vdW": -3.08, "spread": "0.43 eV (12%)"}, "loss_by_heat": {"equation": "C₈H₁₇S* → C₈H₁₇* + S*", "doubts": ["Some of these results are doubtful; see the notes after them."], "reaction_energy_eV": {"r²SCAN+rVV10": 0.49, "rev-vdW-DF2": 0.42, "optB88-vdW": 0.37, "spread": "0.12 eV (24%)"}, "vibrations": "calculated and estimated", "log10_rate_of_crossing_its_top_per_molecule_per_second": {"r²SCAN+rVV10": [4.2, 6.0, 7.1], "rev-vdW-DF2": [5.4, 6.9, 7.9], "optB88-vdW": [5.4, 6.9, 8.0], "spread": [1.2, 0.9, 0.9]}, "notes_on_the_results": {"doubts": ["By r²SCAN+rVV10 at 250 °C its product mostly falls back, so its rate of crossing is an upper limit on its decomposing by this path.", "In C₈H₁₇S* → C₈H₁₇* + S* nothing was followed to the gas. Its products lie where the path ended, which may be far above their lowest places. So the molecule may decompose nearly as fast as it crosses that top.", "The layer is crowded, in that its weakest molecule gains 1.1 eV less than a lone one in r²SCAN+rVV10. Any one molecule's loss can relieve that, so a fast loss may only thin the layer."]}}, "loss_by_H₂": {"equation": "C₈H₁₇S* + H₂ → OctSH + H*", "doubts": ["Some of these results are doubtful; see the notes after them."], "note": "In r²SCAN+rVV10 its top is crossed far faster than this, and the rate is set by the escape of what leaves.", "reaction_energy_with_the_by_product_adsorbed_eV": {"r²SCAN+rVV10": 0.52, "rev-vdW-DF2": 0.64, "optB88-vdW": 0.72, "spread": "0.20 eV (38%)"}, "reaction_energy_with_the_by_product_in_the_gas_eV": {"r²SCAN+rVV10": 2.8, "rev-vdW-DF2": 2.68, "optB88-vdW": 3.17, "spread": "0.49 eV (17%)"}, "vibrations": "calculated", "log10_rate_per_molecule_per_second": {"r²SCAN+rVV10": [-23.6, -16.1, -11.8], "rev-vdW-DF2": [-21.1, -15.0, -10.9], "optB88-vdW": [-26.8, -19.6, -14.8], "spread": [5.7, 4.6, 3.9]}, "notes_on_the_results": {"doubts": ["This is of H₂'s binding. No bound state of the whole molecule was found.", "The layer is crowded, in that its weakest molecule gains 1.1 eV less than a lone one in r²SCAN+rVV10. Any one molecule's loss can relieve that, so a fast loss may only thin the layer."]}}}, "SiO₂": {"no_layer": "No layer was built, since by r²SCAN+rVV10 the whole molecule leaves within a second even at 100 °C, and no reaction that was found would leave a lasting product within an hour at 1 kPa and up to 400 °C."}}, "precursor_on_a_full_layer": {"Ru(0001)": {"note": "These take the layer as given, though r²SCAN+rVV10 doesn't show it to stay at 150 or 250 or 350 °C.", "cell": "1.57 nm², with 334 atoms in the slab and its layer, 2×2 k-points and a cutoff of 540 eV", "whole_molecule": {"held_by": "no bond or hydrogen bond, going by distances", "shortest_distances_Å": {"its O to an inhibitor's H": 2.63}, "height_of_its_Ru_above_the_undisturbed_layer's_highest_heavy_atom_Å": 3.8, "bader_charge_of_the_bound_molecule_e": -0.02, "binding_energy_eV": {"r²SCAN+rVV10": -0.32, "rev-vdW-DF2": -0.26, "optB88-vdW": -0.42, "spread": "0.16 eV (50%)"}, "vibrations": "estimated", "desorption": {"log10_rate_constant_per_second": {"r²SCAN+rVV10": ["at once", "at once", "at once"], "rev-vdW-DF2": ["at once", "at once", "at once"], "optB88-vdW": ["at once", "at once", "at once"]}}}, "other_reactions": [{"equation": "Ru(tmm)(CO)₃ → Ru(tmm)(CO)₂* + CO*", "doubts": ["Its way in between the inhibitors wasn't followed all the way from the gas, and may have a higher point.", "Some of these results are doubtful; see the notes after them."], "r²SCAN+rVV10": {"reaction_energy_eV": 1.71}, "notes_on_the_results": {"doubts": ["At 250 °C its product mostly falls back.", "Its saddle wasn't followed down to the reactants and the products.", "The search moved inhibitors by up to 1.7 Å across the face, and the energies include that. No barrier to those moves was calculated, so the layer may block more than this shows."]}}]}}, "precursor_on_a_layer_with_one_molecule_missing": {"Ru(0001)": {"note": "These take the layer as given, though r²SCAN+rVV10 doesn't show it to stay at 150 or 250 or 350 °C.", "cell": "1.57 nm², with 308 atoms in the slab and its layer, 2×2 k-points and a cutoff of 540 eV", "whole_molecule": {"held_by": "no bond or hydrogen bond, going by distances", "shortest_distances_Å": {"its C to an inhibitor's H": 2.72}, "height_of_its_Ru_above_the_undisturbed_layer's_highest_heavy_atom_Å": 3.1, "bader_charge_of_the_bound_molecule_e": -0.01, "binding_energy_eV": {"r²SCAN+rVV10": -0.38, "rev-vdW-DF2": -0.28, "optB88-vdW": -0.47, "spread": "0.19 eV (50%)"}, "vibrations": "estimated", "desorption": {"log10_rate_constant_per_second": {"r²SCAN+rVV10": ["at once", "at once", "at once"], "rev-vdW-DF2": ["at once", "at once", "at once"], "optB88-vdW": ["at once", "at once", "at once"]}}}, "notes_on_the_results": {"doubts": ["The search met a form of the layer that lies 0.45 eV below the one that it was given, and its energies count from that."]}}}, "comparison": {"about": "These are calculated steps on ideal slabs, and no forecast of whether or where a film grows, even where the methods agree. A rule that we built on such steps called 22 of 50 published cases of selective deposition rightly (44%), where always saying “no selectivity” gets 25. What follows comes from the same states as the rates above. The precursor's uptake is how often an empty site gains it for at least a second. Where the bound molecule stays that long, every collision is assumed to count, less any that a calculated saddle before that state turns back. Otherwise it's the collisions times the chance of its likeliest reaction that leaves its central atom there. It has a range where a product can fall back or carry that atom off, or where the whole molecule, if it ignored its neighbours, would fill most sites but leaves within a second, as the further step that uses that state up takes a second or no time. Where r²SCAN+rVV10 has a by-product leave within that second, its calculated exit is the further step, and gives no range. By our own criterion the inhibitor stays where a lone molecule takes the layer's form within 100 s at 100 Pa, and then can't return to the gas within a second. A form that loses an H to a metal, or an acidic one to a bare metallic nitride's N or a metal's adsorbed O (whose hop to the metal is assumed), stays instead unless it's over 0.2 eV uphill in free energy, with that H adsorbed or gone as H₂ at 0.1 Pa, and always where we lack the H's energy. The layer is then taken to be complete, unless heat removes one of its molecules, or takes one over the top of a scission on a metal (other than a β hydrogen's), within a second, which may only thin it, and the precursor then has no rate. Nor has it where a form that wouldn't last crosses such a top, or loses one of two fragments other than H, sooner than it returns to the gas. Otherwise, where no form stays the surface is taken to be clean, though a few molecules may still break there, and where only another form does, whose layer wasn't calculated, the precursor has no rate. A layer is full by our own cut-off on what a further molecule gains, and a missing molecule's site is as it was before the inhibitor came. Further bonds, cross-links and reactions of a molecule's leftover ligands are left out, and only a few sorts of loss were searched. A form that has given off a by-product is assumed not to return, though on a hydroxylated oxide it might, by taking a neighbouring OH's proton.", "the_inhibitor's_fate": {"Ru(0001)": {"r²SCAN+rVV10": ["thins or decomposes", "thins or decomposes", "thins or decomposes"], "rev-vdW-DF2": ["thins or decomposes", "thins or decomposes", "thins or decomposes"], "optB88-vdW": ["thins or decomposes", "thins or decomposes", "thins or decomposes"]}, "SiO₂": {"r²SCAN+rVV10": ["reacts too slowly to stay", "reacts too slowly to stay", "reacts too slowly to stay"], "rev-vdW-DF2": ["reacts too slowly to stay", "reacts too slowly to stay", "reacts too slowly to stay"], "optB88-vdW": ["reacts too slowly to stay", "reacts too slowly to stay", "reacts too slowly to stay"], "HSE06-D3(BJ)": ["reacts too slowly to stay", "reacts too slowly to stay", "reacts too slowly to stay"], "ωB97M-V": ["reacts too slowly to stay", "reacts too slowly to stay", "reacts too slowly to stay"]}}, "log10_of_the_precursor's_uptake_on_Ru(0001)_over_that_on_SiO₂": {"without the inhibitor": {"r²SCAN+rVV10": [7.6, 8.0, "7.0 to 9.6"], "rev-vdW-DF2": [8.5, "7.9 to 9.6", "7.5 to 11.0"], "optB88-vdW": [4.5, "4.7 to 6.4", "4.8 to 8.3"], "spread": [4.0, 3.3, 2.7]}}, "at_250_C": {"the inhibitor": "By r²SCAN+rVV10, on Ru(0001) the inhibitor thins or decomposes, and on SiO₂ it reacts too slowly to stay. On Ru(0001) heat breaks up a better-held molecule of the layer in very roughly 10^-6 s (C₈H₁₇S* → C₈H₁₇* + S*, +0.5 eV), though its fragments may rejoin. What that leaves can differ from the calculated gap.", "without the inhibitor": "By r²SCAN+rVV10, on Ru(0001) the precursor binds by 4.2 eV and stays, and is assumed to be taken up at every collision, which is an upper limit, as any barrier on its way in is left out. On Ru(0001) its bound state already has a bond far longer than in the gas, and so is partly reacted. On SiO₂ the precursor is taken up by reacting (O–H* + Ru(tmm)(CO)₃ → O–Ru(CO)₃(tmm·H)*), at about 10^-4 s⁻¹. Its calculated uptake is at least tenfold faster on Ru(0001) by all 3 methods."}}, "run_times": {"about": "Measured hours of all the calculations that this pair draws on, most of which other records share. A card is a GPU.", "programs": ["dft", "dft", "PET-MAD-S 1.6.0", "dft-python", "simple-dftd3 1.7"], "r²SCAN+rVV10": {"core_hours": 3180.91}, "rev-vdW-DF2": {"core_hours": 448.19}, "optB88-vdW": {"core_hours": 432.84}, "HSE06-D3(BJ)": {"core_hours": 1.3, "card_hours": 0.12}, "ωB97M-V": {"core_hours": 4.77, "card_hours": 0.32}, "searches, and other runs": {"core_hours": 1294.51, "card_hours": 0.3}}}